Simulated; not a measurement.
{"formula": "CuCdF5", "space_group": "P-1", "property": "refractive index and optical absorption", "method": {"name": "r²SCAN by independent particles, moved to HSE06's gap, without excitons, local fields, phonons or spin–orbit coupling", "program": "dft", "known_error": "We have no test on magnets, and in our tests on 54 other crystals with direct gaps over 1.2 eV, it missed the refractive index measured below the gap by 3% on average."}, "notes": ["The onsets share the error of HSE06's gap. In our tests on 44 magnetic insulators of 3d metals, HSE06 missed the measured gap, mostly an edge of absorption, by 0.7 eV on average, and was usually too wide.", "The remaining notes are on the crystal's structure and ground state.", "r²SCAN can choose the wrong magnetic order, or give one to a crystal that really has none."], "caution": "Some of these results are doubtful; see the notes after them.", "structure": {"cell": {"a": 5.342, "b": 5.387, "c": 7.428, "alpha": 69.84, "beta": 69.48, "gamma": 71.9}, "sites": [["Cu", "1a", 0, 0, 0], ["Cu", "1b", 0, 0, 0.5], ["Cd", "2i", 0.4566, 0.5416, 0.2495], ["F", "2i", 0.0763, 0.9466, 0.2439], ["F", "2i", 0.2441, 0.6575, 0.9969], ["F", "2i", 0.264, 0.676, 0.5451], ["F", "2i", 0.2692, 0.1992, 0.3988], ["F", "2i", 0.2993, 0.1582, 0.8651]], "relaxed_in": "r²SCAN", "starting_structure": "a calculated one, made by putting other elements into a structure from the Materials Project or the Crystallography Open Database and relaxing it with the learned potential PET-OMat"}, "values": {"refractive_index_at_long_wavelengths": 1.75, "electronic_permittivity": 3.08, "refractive_index_at_589_nm": 1.84, "refractive_index_at_589_nm_by_polarisation": {"at 50° from b": 1.76, "at 41° from a": 1.85, "at 4° from c": 1.9}, "birefringence_at_long_wavelengths": 0.092, "birefringence_at_589_nm": 0.132, "abbe_number": 11, "onset_of_direct_absorption_at_1_per_μm_eV": 3.12, "onset_above_band_gap_eV": 0.07, "onset_of_direct_absorption_at_10_per_μm_eV": 3.88, "direct_absorption_at_589_nm_per_μm": 0, "efficiency_of_an_ideal_solar_cell_0.5_μm_thick_by_direct_absorption_percent": 3.2}, "ground_state": {"method": "r²SCAN", "program": "dft", "energy_above_hull_meV_per_atom": 18, "magnetic_order": "antiferromagnetic"}, "notes_on_the_results": {"notes": ["Every transition is moved up by 1.99 eV, which makes the least direct gap 3.06 eV, as in HSE06. That is also its band gap.", "The transition across r²SCAN's least direct gap is weak: its Kane energy 2|p|²/m is 0.03 eV, as a mean over polarisations. No transition at that point up to 3.0 eV higher has a mean Kane energy of 1 eV.", "Some polarisation reaches 1 per μm at 3.07 eV, and at 3.43 eV all of them do, a spread of 0.36 eV. The first polarisation lies at 12° from c and the last at 39° from b, 90° apart.", "Up to 10 eV, the mean ε₂, smoothed by 0.1 eV, has a peak of 4.2 at 4.2 eV.", "Sunlight (AM1.5G) offers 1.6 mA/cm² above the band gap of 3.06 eV, of which a film 500 nm thick on a mirror, with no reflection at its front, absorbs 1.3. With only the radiative loss of a perfect absorber with that gap, a film's efficiency would be 3.2%. That is as uncertain as the absorption near the edge.", "The shift exceeds the gap that it corrects, so the strength of the absorption near the edge is uncertain. Where that absorption is strong, the index is uncertain too, even at long wavelengths. In a magnet one shift for all transitions is crude, and those within an ion's own shell, which colour many such crystals, are missing.", "The remaining notes are on the crystal's structure and ground state.", "The crystal's relaxation began in space group C2/c with 14 atoms in the primitive cell, and didn't keep that symmetry.", "Without a U, the gap in r²SCAN of a compound with moments on an open d shell can be several times too narrow."]}, "run_times": {"this_property": ["HSE06 single point with band energies (28 atoms, 24 k-points, bands at 5 k-points, spin-polarised): 2.1 min on 16 vCPUs (Intel Xeon).", "r²SCAN single point with independent-particle optics (28 atoms, 120 k-points, 60-point k-mesh for the optics, 229 bands, k·p interpolation between the k-points, spin-polarised): 74 s on 16 vCPUs (AMD EPYC).", "r²SCAN single point with independent-particle optics (28 atoms, 120 k-points, 1 k-point for the optics, 36 empty bands, spin-polarised): 2.0 min on 16 vCPUs (AMD EPYC).", "Together these used 86 vCPU-minutes."]}}